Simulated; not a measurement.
{"formula": "CoTe2", "space_group": "P-3m1", "property": "one free layer's structure and bands, and the energy to peel it off the crystal", "method": {"name": "r²SCAN+rVV10", "program": "dft", "known_error": "In our tests its exfoliation energies lay within the wide scatter of measurements for three crystals and 35% under the one measurement for a fourth, and of gapless layers only graphene has been compared, whose work function it put 0.3 eV too low."}, "notes": ["Energies are for each Å² that the layer has in the crystal.", "The layer's values leave out spin–orbit coupling.", "The shortest contact between the crystal's layers is Te–Te.", "The layer was relaxed with about 14 Å of vacuum between its images, keeping its symmetry, and wasn't tested for distortions or unstable vibrations. Its cell is converged to about 0.3% by its stress, with any steps made between relaxations in fixed cells.", "The space group and the ground state are the bulk crystal's, as are the sizes of the errors in the later notes, though their warnings about the method hold for the layer too.", "The remaining notes are on the crystal's structure and ground state.", "A real form can lie above another if it is made at high pressure or temperature. DFT can also misrank two forms, as r²SCAN puts rutile above anatase, and hcp Co above bcc."], "values": {"exfoliation_energy_meV_per_Å2": 39.1, "exfoliation_energy_meV_per_atom": 159, "layer_band_gap_eV": 0.0, "layer_states_at_fermi_level_per_eV_per_atom": 0.48, "layer_work_function_eV": 5.21, "layer_magnetic_order": "none", "layer_thickness_between_outermost_nuclei_Å": 2.96, "layer_strain_when_freed_percent": -4.7, "layer_spacing_in_the_crystal_Å": 5.54, "shortest_contact_between_layers_Å": 3.62}, "structure": {"free_layer": {"layer_group_in_its_standard_setting": "p-3m1", "cell": {"a": 3.571, "b": 3.571, "gamma": 120.0}, "columns": ["element", "x", "y", "height_Å"], "atoms": [["Co", 0.0, 0.0, 0.0], ["Te", 0.3333, 0.6667, -1.478], ["Te", 0.6667, 0.3333, 1.478]], "relaxed_in": "r²SCAN+rVV10"}, "bulk_crystal": {"cell": {"a": 3.748, "c": 5.542}, "sites": [["Co", "1a", 0, 0, 0], ["Te", "2d", "1/3", "2/3", 0.2382]], "relaxed_in": "r²SCAN+rVV10", "starting_structure": "a calculated one from the Materials Project"}}, "ground_state": {"method": "r²SCAN+rVV10", "program": "dft", "energy_above_hull_meV_per_atom": 21, "magnetic_order": "none"}, "notes_on_the_results": {"notes": ["The remaining notes are on the crystal's structure and ground state.", "The crystal lies 21 meV per atom above another structure of this formula, a measured one (COD 1011357) in space group Pnnm."]}, "run_times": {"this_property": ["r²SCAN+rVV10 single point, 8 runs (3 atoms): from 7 s (256 k-points, cell with vacuum) to 21 s (2,700 k-points) on 4 vCPUs (AMD EPYC), summing to 1.8 min.", "r²SCAN+rVV10 single point (3 atoms, 2,700 k-points): 11 s on 16 vCPUs (AMD EPYC).", "r²SCAN+rVV10 relaxation in a fixed cell, 5 runs (3 atoms, 225 k-points, cell with vacuum): from 7 s (4 steps) to 11 s (6 steps) on 4 vCPUs (AMD EPYC), summing to 43 s.", "r²SCAN+rVV10 single point with band energies (3 atoms, 256 k-points, bands at 138 k-points, cell with vacuum): 13 s on 4 vCPUs (AMD EPYC).", "Together these used 14 vCPU-minutes."]}}